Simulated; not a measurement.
{"formula": "Pt5B2", "space_group": "C2/c", "property": "electric field gradients and quadrupole couplings", "method": {"name": "r²SCAN", "program": "dft", "known_error": "These runs use's own PAW data, which differ from the ground state's."}, "notes": ["The gradients are for atoms at rest. Vzz is the tensor's principal value of largest size. A coupling is the size of eQVzz/h, for the isotope's tabulated quadrupole moment Q (Stone, IAEA, INDC(NDS)-0833, 2021). A site's number counts its element's sites in the structure's order.", "Spin–orbit coupling is left out, which can move the gradients at and beside Pt. In our tests it moved some heavy elements' by next to nothing, and Bi's in Bi₂Se₃ by over half."], "caution": "Some of these results are doubtful; see the notes after them.", "structure": {"cell": {"a": 12.976, "b": 5.129, "c": 5.482, "beta": 95.93}, "sites": [["Pt", "4e", 0, 0.0593, 0.25], ["Pt", "8f", 0.0959, 0.4182, 0.9209], ["Pt", "8f", 0.2125, 0.0444, 0.3204], ["B", "8f", 0.1128, 0.2026, 0.5744]], "relaxed_in": "r²SCAN", "starting_structure": "a calculated one from the Alexandria database"}, "values": {"sites": {"Pt1": {"Vzz_1e21_V_per_m2": 4.02, "asymmetry": 0.64, "Vzz_axis": "along b"}, "Pt2": {"Vzz_1e21_V_per_m2": -5.02, "asymmetry": 0.41, "Vzz_axis": "towards a neighbouring B"}, "Pt3": {"Vzz_1e21_V_per_m2": 3.92, "asymmetry": 0.73, "Vzz_axis": "at 89° to its shortest bond (to B)"}, "B": {"Vzz_1e21_V_per_m2": 0.75, "asymmetry": 0.39, "isotope": "11B", "quadrupole_coupling_size_MHz": 0.733, "highest_NQR_line_MHz": 0.376}}}, "ground_state": {"method": "r²SCAN", "program": "dft", "energy_above_hull_meV_per_atom": 72, "magnetic_order": "none"}, "notes_on_the_results": {"notes": ["By Löwdin's projections in the DFT code, Pt1's d orbitals hold 8.84 electrons, and dxy + dx²−y² − (dxz + dyz)/2 − dz² is −0.10, with z along the axis of Vzz; Pt2's d orbitals hold 8.96 electrons, and dxy + dx²−y² − (dxz + dyz)/2 − dz² is +0.21, with z along the axis of Vzz; Pt3's d orbitals hold 8.91 electrons, and dxy + dx²−y² − (dxz + dyz)/2 − dz² is +0.08, with z along the axis of Vzz. These counts move charge from anions to cations, so they compare only between sites with like neighbours, and to about 0.03 electron. A positive imbalance makes Vzz more positive, but uneven p orbitals, which aren't counted, often outweigh it.", "The gradient at Pt1, Pt2 and Pt3 is what is left of large parts that cancel.", "At B, a coarser mesh of k-points may change the gradient by up to a quarter, or by 0.04 × 10²¹ V/m² where it is small.", "We haven't compared a gradient at Pt1, Pt2 and Pt3 with measurement, so the known error doesn't cover it.", "The remaining notes are on the crystal's structure and ground state.", "Another structure of this formula, one from Alexandria in space group C2/c too but with its atoms arranged differently, lies 34 meV per atom below the crystal."]}, "run_times": {"this_property": ["r²SCAN single point with electric field gradients (14 atoms, 1,200 k-points): 66 s on 16 vCPUs (Intel Xeon).", "r²SCAN single point with electric field gradients on a coarser k-mesh as a check (14 atoms, 480 k-points): 51 s on 4 vCPUs (Intel Xeon).", "r²SCAN single point (14 atoms, 480 k-points): 18 s on 16 vCPUs (AMD EPYC).", "Together these used 26 vCPU-minutes."]}}